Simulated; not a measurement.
{"step": "SiH3SiH2* → SiH3* + SiH2*", "face": "Mo(111)", "about": "Part of a network of reactions for the thermal atomic layer deposition of Mo on itself. The slab was cut from the crystal at rev-vdW-DF2's lattice (a = 3.149 Å), and is 9.7 Å thick, with its lowest 50% of atoms held. In rev-vdW-DF2 its surface energy is 8% above that of the lowest face that was tried, (110). In rev-vdW-DF2's tests of this slab with Cl, CO and an adatom, a finer k-mesh than the energies' moved an energy of adsorption by up to 0.03 eV (1.5%), a wider cell (where the site was the same) by 0.010 eV (0.6%), and more held layers by 0.06 eV (3.7%), where the percentages are of those energies' mean size.", "method": "Plane-wave PAW DFT in our DFT code. rev-vdW-DF2 made the structures and vibrations, from starts that learned potentials proposed, and r²SCAN+rVV10, optB88-vdW and RPBE are single points on those structures. optB88-vdW is close kin to rev-vdW-DF2, so their agreement shows little, and RPBE has no dispersion, so it binds large fragments too weakly. A star marks what is adsorbed. Each fragment is alone in its cell on a clean face, where a film that grows is crowded and rough. Energies are electronic, with no zero-point energy unless they say so. The slab is Mo84, with its lowest 42 atoms held, in a cell of 1.20 nm² by 27.5 Å, with a dipole correction. Its k-mesh is 2×2 shifted for structures and 3×3 shifted for energies, which are extrapolated from a Gaussian smearing of 0.2 eV. Each energy had a search for lower electronic states. rev-vdW-DF2's also tested for a magnet, and the other methods have spin only where it found one. Wavenumbers are with the slab held still, so by the reduced mass the stretch of a bond to one of its atoms is too low, by up to about half where that atom is much the lighter. Reactants and products are each at their lowest found, and apart, from runs that aren't among those timed here. Atoms count as bonded within 1.22 times the sum of their covalent radii plus 0.1 Å, and hollows of different stacking aren't told apart.", "search": "The learned potential PET-MAD began 36 scans and 80 guesses with the bonds half made, and refined the lowest. Another learned potential climbed from 32 copies of the lowest tops. DFT tried 3 of the lowest paths, and a lower one may exist. Moves between sites and conformers are taken to be faster than the step. One calculator jumped between all these structures, which is the likely cause of any warning on its trajectory's energy.", "known_errors": ["Against 15 barriers of small molecules on Ru, Rh, Ir and NiAl, derived from measurements (three are those of functionals that match molecular beams, one of them RPBE), the mean absolute error was 0.41 eV (46% of the mean size) in rev-vdW-DF2, 0.50 (55%) in r²SCAN+rVV10, 0.35 (39%) in optB88-vdW and 0.16 (18%) in RPBE. On average rev-vdW-DF2 put the 7 from the gas 0.56 eV (77%) too low, the 5 splittings on the surface 0.29 eV (31%) too low and the 3 recombinations 0.28 eV (22%) too high. In rev-vdW-DF2, 29 differences between them of over 0.2 eV (0.87 on average) were 58% off, and 86% had the right sign. So rev-vdW-DF2 missed our pass mark (0.2 eV and 25%, with differences under 50% off and 85% right in sign). RPBE met it. Trends between faces are barely tested. No measured case had a halogen, a precursor or a large ligand, or was on Mo or a silicide.", "A random 162 steps were searched again on PET-MAD alone, about three times as hard and from another seed. In rev-vdW-DF2 its top was over 0.1 eV lower (about 14% of a typical barrier) in 24, and that much higher in 11. Only 10 of the lower ones were converged saddles that lead to the products, and those were at most 0.5 eV lower.", "As a test of the program alone, VASP made r²SCAN+rVV10 single points on the same structures for 1099 steps of smaller fragments without spin. Its barriers differed from our DFT code's by a mean 0.004 eV (0.6% of their mean size), and by at most 0.03."], "outcome": "The top is a saddle that was converged on DFT's forces, with a negative curvature along its mode. DFT relaxations from its two sides gave the structures before and after it. Those could stop at 0.05 eV/Å, so either may be a shelf and no true minimum.", "top_above_the_reactants_eV": {"rev-vdW-DF2": 0.16, "r²SCAN+rVV10": 0.13, "optB88-vdW": 0.18, "RPBE": 0.2, "range": "0.07 eV, 42% of their mean size (0.05 eV without RPBE)"}, "reaction_energy_eV": {"rev-vdW-DF2": -1.94, "r²SCAN+rVV10": -2.25, "optB88-vdW": -1.75, "RPBE": -1.79, "range": "0.50 eV, 26% of their mean size (0.50 eV without RPBE)", "signs": "agree"}, "rates": {"about": "By transition-state theory, at kT/h over the highest in free energy of the top and the two sides, with no tunnelling, diffusion or count of equivalent paths. Where two fragments meet, a constant is per site, and is to be multiplied by both coverages. The adsorbate's atoms vibrate harmonically on a rigid slab, with imaginary modes and those under 50 cm⁻¹ raised to that, which understates the entropy of what is loosely bound.", "°C": [200, 300, 400], "forward": {"rev-vdW-DF2_zero_point_change_to_the_top_eV": -0.04, "rev-vdW-DF2_prefactor_over_the_top_at_300_°C_per_s": "2.3e+12", "log10_rate_constant_per_s": {"rev-vdW-DF2": [11.1, 11.3, 11.5], "r²SCAN+rVV10": [11.3, 11.5, 11.7], "optB88-vdW": [10.8, 11.1, 11.3], "RPBE": [10.6, 10.9, 11.1], "range": [0.7, 0.6, 0.6], "range_without_RPBE": [0.5, 0.4, 0.4]}}, "backward": {"rev-vdW-DF2_zero_point_change_to_the_top_eV": 0.0, "rev-vdW-DF2_prefactor_over_the_top_at_300_°C_per_s": "2.8e+13", "log10_rate_constant_per_s": {"rev-vdW-DF2": [-9.0, -5.0, -2.2], "r²SCAN+rVV10": [-12.0, -7.5, -4.3], "optB88-vdW": [-7.3, -3.6, -1.0], "RPBE": [-7.9, -4.1, -1.4], "range": [4.7, 3.9, 3.3], "range_without_RPBE": [4.7, 3.9, 3.3]}}}, "in_rev-vdW-DF2": {"apart": {"SiH3SiH2*": "Si to 7 Mo; H to 1 Mo (×3); Si to 1 Mo", "SiH2*": "Si to 7 Mo; H to 1 Mo (×2)", "SiH3*": "Si to 7 Mo; H to 1 Mo (×3)"}, "along_the_path": {"before": {"eV_against_the_top_on_the_structures_mesh": -0.15, "parting_Si1–Si4_Å": 2.43, "bonded": "Si to 7 Mo; H to 1 Mo (×3); Si to 1 Mo"}, "top": {"eV_against_the_top_on_the_structures_mesh": 0.0, "parting_Si1–Si4_Å": 2.65, "bonded": "Si to 7 Mo; H to 1 Mo (×3); Si to 1 Mo"}, "after": {"eV_against_the_top_on_the_structures_mesh": -1.35, "parting_Si1–Si4_Å": 3.27, "bonded": "Si to 7 Mo; H to 1 Mo (×4); Si to 3 Mo"}}, "at_the_top": {"bonds_to_the_slab_Å": {"Si1–Mo(s)": [2.47, 2.61, 2.66, 2.71, 2.98, 3.03, 3.04], "H2–Mo(s)": [1.97], "H3–Mo(s)": [1.96], "Si4–Mo(s)": [2.49], "H7–Mo(s)": [2.02]}, "own_bonds_Å": {"Si1–H2": 1.64, "Si1–H3": 1.65, "Si1–Si4": 2.65, "Si4–H5": 1.5, "Si4–H6": 1.5, "Si4–H7": 1.61}, "bader_charge_e": -0.71, "bader_charges_e": {"Si1": 0.67, "H2": -0.6, "H3": -0.6, "Si4": 1.72, "H5": -0.66, "H6": -0.64, "H7": -0.6}, "work_function_eV": {"clean": 4.27, "with_it": 4.29}, "d_band_centre_of_the_bonded_atoms_when_clean_eV": -0.17, "largest_move_of_a_slab_atom_Å": 0.17, "wavenumbers_cm-1": "143i 85 177 217 232 279 328 405 495 532 577 659 921 933 1030 1132 1339 1385 1510 2048 2087", "structure_Å": "Si1 0.00 0.00 0.86; H2 -0.83 -1.14 1.69; H3 1.40 -0.35 1.65; Si4 0.40 2.20 2.27; H5 1.75 2.77 2.62; H6 -0.15 1.71 3.57; H7 -0.55 3.41 1.80; Mo(s) 0.03 0.00 -1.61; Mo(s) 1.73 1.96 -0.69; Mo(s) -2.51 0.49 -0.68; Mo(s) 0.87 -2.45 -0.70; Mo(s) -1.64 -1.95 0.09; Mo(s) -0.81 2.36 0.10; Mo(s) 2.54 -0.50 0.07"}}, "run_times": ["a search for a fragment's poses with the learned potential PET-MAD (91 atoms): 180 s on 16 vCPUs (Intel Xeon).", "a search for a step's saddles with the learned potential PET-MAD (91 atoms): 2,803 s on 16 vCPUs (Intel Xeon).", "rev-vdW-DF2 search for a saddle and its ends in our DFT code, with the learned potential PET-MAD choosing the steps (91 atoms): 1,239 s on 16 vCPUs (AMD EPYC).", "rev-vdW-DF2 relaxation of a slab in our DFT code (84 atoms): 71 s on 16 vCPUs (Intel Xeon).", "rev-vdW-DF2 single point on a slab in our DFT code, with a search for lower electronic states, 3 runs (84 to 91 atoms): 73 to 595 s each on 16 vCPUs (AMD EPYC, Intel Xeon).", "r²SCAN+rVV10 single point on a slab in our DFT code, with a search for lower electronic states, 2 runs (84 to 91 atoms): 220 to 437 s each on 16 vCPUs (AMD EPYC, Intel Xeon).", "optB88-vdW single point on a slab in our DFT code, with a search for lower electronic states, 2 runs (84 to 91 atoms): 70 to 126 s each on 16 vCPUs (AMD EPYC).", "RPBE single point on a slab in our DFT code, with a search for lower electronic states, 2 runs (84 to 91 atoms): 80 to 217 s each on 16 vCPUs (AMD EPYC, Intel Xeon).", "searches for saddles and their ends with a learned potential, and not DFT (91 atoms): 30 s on one shared H100.", "rev-vdW-DF2 force constants of an adsorbate by finite differences in our DFT code, 2 runs (91 atoms): 358 to 546 s each on 16 vCPUs (AMD EPYC)."]}